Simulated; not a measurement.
{"formula": "Tl3Pb2NpSe6", "space_group": "C2/m", "property": "relaxed structure and formation energy", "method": {"name": "r²SCAN+rVV10", "program": "dft", "known_error": "On compounds of Pa to Cm in our tests, with or without rVV10, it missed over 50 measured formation enthalpies by 0.07 to 0.08 eV per atom and 147 volumes by 2.2% on average."}, "notes": ["A learned potential took the relaxation's first steps, and DFT finished it. No distortion of lower symmetry was looked for, except any that an order of spins or orbitals brings, so the crystal may be unstable against one.", "The values with spin–orbit coupling rest on a further run, with no atom moved and the spins started along c. All the others leave it out. With Pa to Cm we haven't tested the coupling's effect on the formation energy against measurement, and it can differ much between functionals and between programs.", "The hull is built from a list of measured and predicted phases of these elements, in the same method. Most of those were relaxed by a learned potential and then loosely by DFT, which in a few left the potential's cell as it was.", "In our tests the cohesive energies of Th to Cm missed by up to 1 eV per atom.", "Without spin–orbit coupling, which lowers free atoms of Tl, Pb, Bi and Po, the cohesive energy is too high.", "A label such as Tl1 counts that element's sites, in the structure's order.", "The formation energy is relative to hcp Tl, fcc Pb, α-Np and trigonal Se.", "Our list of phases has no other structure of this formula, so none was compared.", "A partly filled 5f shell has several states in r²SCAN, and a calculation can end in one that is up to 0.1 eV per atom above the lowest, with another gap and another ranking of the magnetic orders.", "The moments on neptunium are the spins alone, without the orbital moment, which opposes the spin and is usually as large or larger. The real moments on neptunium, and their order, may be quite different, or they may vanish.", "Neptunium has no stable isotope, so this crystal is radioactive.", "r²SCAN+rVV10 can choose the wrong magnetic order, or give one to a crystal that really has none."], "caution": "Some of these results are doubtful; see the notes after them.", "structure": {"cell": {"a": 7.51, "b": 12.854, "c": 7.798, "beta": 108.42}, "sites": [["Tl", "2a", 0, 0, 0], ["Tl", "4g", 0, 0.3269, 0], ["Pb", "4h", 0, 0.1638, 0.5], ["Np", "2d", 0, 0.5, 0.5], ["Se", "4i", 0.2714, 0, 0.7259], ["Se", "8j", 0.2221, 0.3472, 0.7118]], "relaxed_in": "r²SCAN+rVV10", "before_relaxation": {"source": "a calculated one from the Alexandria database", "space_group": "C2/m", "cell": {"a": 7.574, "b": 13.014, "c": 7.941, "beta": 108.17}, "sites": [["Tl", "2a", 0, 0, 0], ["Tl", "4g", 0, 0.3304, 0], ["Pb", "4h", 0, 0.1661, 0.5], ["Np", "2d", 0, 0.5, 0.5], ["Se", "4i", 0.2715, 0, 0.7177], ["Se", "8j", 0.2204, 0.3489, 0.7092]]}}, "values": {"formation_energy_eV_per_atom": -0.802, "energy_above_hull_meV_per_atom": 21, "cohesive_energy_eV_per_atom": 3.67, "band_gap_eV": 0.47, "gap_is_direct": false, "least_direct_gap_eV": 0.59, "density_g_per_cm3": 8.08, "volume_Å3_per_atom": 29.76, "magnetic_order": "antiferromagnetic", "kind_of_order_is_decided_in_this_method": true, "net_moment_μB_per_formula_unit": 0.0, "formation_energy_with_spin_orbit_eV_per_atom": -0.735, "band_gap_with_spin_orbit_eV": 0.44, "dimensions_of_bonding": 3, "is_polar": false, "nearest_neighbours_Å": {"Np–Se": 2.76, "Pb–Se": 3.05, "Tl–Se": 3.19}, "neighbours": {"Tl1": "6 Se (4 at 3.21 and 2 at 3.39 Å) [TlSe₆ octahedron, angles 75 to 105°]", "Tl2": "6 Se (2 at 3.19, 2 at 3.20 and 2 at 3.38 Å) [TlSe₆ octahedron, angles 76 to 100°]", "Pb": "6 Se (4 at 3.05 and 2 at 3.07 Å) [PbSe₆ octahedron, angles 79 to 96°]", "Np": "6 Se (4 at 2.76 and 2 at 2.82 Å) [NpSe₆ octahedron]", "Se1": "1 Np at 2.82 Å, 2 Pb at 3.07 Å and 3 Tl (2 at 3.19 and 1 at 3.39 Å)", "Se2": "1 Np at 2.76 Å, 2 Pb at 3.05 Å and 3 Tl (1 at 3.20, 1 at 3.21 and 1 at 3.38 Å)"}, "lowest_mixture_of_other_formulas": [{"formula": "Tl4NpSe4", "space_group": "C2/m", "share_of_atoms": 0.45, "formation_energy_eV_per_atom": -0.881, "structure_is_from": "Alexandria"}, {"formula": "PbSe", "space_group": "Fm-3m", "share_of_atoms": 0.333, "formation_energy_eV_per_atom": -0.669, "structure_is_from": "the Materials Project"}, {"formula": "Np2Se5", "space_group": "P4_2/nmc", "share_of_atoms": 0.117, "formation_energy_eV_per_atom": -1.431, "structure_is_from": "the Materials Project"}, {"formula": "TlSe", "space_group": "I4/mcm", "share_of_atoms": 0.1, "formation_energy_eV_per_atom": -0.371, "structure_is_from": "the Materials Project"}], "energy_above_that_mixture_meV_per_atom": 21}, "notes_on_the_results": {"notes": ["Through its 6 Se, each Tl shares edges with 6 Tl, 4 Pb and 2 Np, and corners with 4 Pb and 2 Np. Through its 6 Se, Pb shares edges with 6 Tl, 3 Pb and 3 Np, and corners with 6 Tl. Through its 6 Se, Np shares edges with 6 Tl and 6 Pb, and corners with 6 Tl.", "The relaxed crystal is itself among the listed phases, one from Alexandria.", "In its magnetic order, a distortion shifts atoms by up to 0.02 Å, which is averaged out in the structure that is given.", "Its gap is called direct or indirect in the zone of the magnetic cell, which is twice as large as the crystal's primitive cell and folds its bands. r²SCAN puts the filled 5f levels of neptunium too high and the empty ones too low, so the real gap may be much wider than r²SCAN's.", "Spin–orbit coupling changes the gap by at most a third, and on average narrows the direct gaps by under a third of the least one, so the bands are taken not to be inverted by it. Its band edges weren't searched for again with spin–orbit coupling, so its gap with that may be too wide."]}, "run_times": {"relaxation_and_ground_state": ["The learned potential PET-OMat, first guess at the structure, which DFT may not use (12 atoms): 7 s on 4 vCPUs (AMD EPYC).", "r²SCAN+rVV10 single point, 2 runs (12 atoms): 59 s (63 k-points, light settings) and 3.0 min (3×3×3 k-mesh, spin-polarised) on 4 vCPUs (Intel Xeon).", "r²SCAN+rVV10 single point, 9 runs (spin-polarised): from 22 s (12 atoms, 4×4×4 k-mesh, light settings) to 6.3 min (24 atoms, 32 k-points, light settings) on 16 vCPUs, summing to 16 min.", "r²SCAN+rVV10 relaxation, 7 runs (spin-polarised): from 1.8 min (12 atoms, 60 k-points, 7 steps) to 30 min (24 atoms, 75 k-points, 5 steps) on 16 vCPUs, summing to 1.7 h.", "r²SCAN+rVV10 single point with band energies, 4 runs (24 atoms, spin-polarised): from 3.4 min (24 k-points, bands at 13 k-points) to 12 min (75 k-points, bands at 145 k-points) on 16 vCPUs (Intel Xeon), summing to 32 min.", "r²SCAN+rVV10+SOC single point with band energies (24 atoms, 24 k-points, bands at 13 k-points): 40 min on 32 vCPUs (Intel Xeon).", "Together these used 62 vCPU-hours."]}}